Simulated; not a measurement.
{"formula": "Ni31Si12", "space_group": "P321", "property": "lattice thermal conductivity", "of": {"temperature_K": 300}, "method": {"name": "harmonic phonons by finite displacements in r²SCAN", "program": "Our DFT code for the forces and phonopy 4.13 for the interpolation, with our own scripts for the force constants and sums", "known_error": "In our tests of r²SCAN, 11 of 136 crystals with a measured structure had an imaginary mode, and in 7 crystals whose lowest mode was at 20i to 73i cm⁻¹, VASP's lay within 9 cm⁻¹ of it."}, "notes": ["The electrons are smeared by 0.15 eV, which weakens any anomaly that comes from the Fermi surface.", "In a metal an imaginary mode can depend on the functional: in our test on a compound without moments, one of about 70i cm⁻¹ in r²SCAN was a real 75 in PBEsol.", "The k-points can move a metal's low modes far: in our tests a denser mesh raised one by half in one metal, and made a large imaginary one real in another."], "structure": {"cell": {"a": 6.596, "c": 12.156}, "sites": [["Ni", "1a", 0, 0, 0], ["Ni", "2c", 0, 0, 0.4028], ["Ni", "2d", "1/3", "2/3", 0.0669], ["Ni", "2d", "1/3", "2/3", 0.573], ["Ni", "6g", 0.0335, 0.3577, 0.1949], ["Ni", "6g", 0.0364, 0.7022, 0.6979], ["Ni", "6g", 0.0604, 0.6921, 0.9036], ["Ni", "6g", 0.0792, 0.4127, 0.4047], ["Si", "2c", 0, 0, 0.207], ["Si", "2d", "1/3", "2/3", 0.2734], ["Si", "2d", "1/3", "2/3", 0.7748], ["Si", "3e", 0.3509, 0, 0], ["Si", "3f", 0.682, 0, 0.5]], "relaxed_in": "r²SCAN", "starting_structure": "a measured one from the Crystallography Open Database"}, "values": {"conductivity_W_per_m_K": null}, "ground_state": {"method": "r²SCAN", "program": "our DFT code", "energy_above_hull_meV_per_atom": 2, "magnetic_order": "none"}, "notes_on_the_results": {"notes": ["No conductivity was calculated, since the Boltzmann equation needs every phonon to be real.", "There are imaginary modes at 1 of the 4 wavevectors that were calculated. The lowest calculated mode is 15i cm⁻¹ at Γ. It has 95% of its kinetic energy on Ni. Ni moves furthest. So the crystal, as calculated, would probably distort at 0 K, unless zero-point motion prevents it. Heat can make such a structure stable, which harmonic phonons can't show."]}, "run_times": {"this_property": ["Our DFT code, r²SCAN single point, 336 runs: from 61 s (43 atoms, 144 k-points) to 18 min (86 atoms, 144 k-points) on 16 vCPUs (AMD EPYC), summing to 46 h.", "phonopy, phonon spectrum and thermal properties from given force constants (43 atoms): 6 s on 4 vCPUs (Intel Xeon).", "phonopy, phonon density of states from given force constants (43 atoms): 3 s on 4 vCPUs (Intel Xeon).", "Together these used 735 vCPU-hours."]}}